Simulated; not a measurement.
{"formula": "As2Te3", "space_group": "C2/m", "property": "a dopant's or impurity's charge states, levels and formation energy", "of": {"defect": "interstitial Co"}, "series": ["Guests between the atoms in As2Te3 (C2/m)", "Co between the atoms in different crystals"], "results": {"r²SCAN+rVV10": {"method": {"name": "r²SCAN+rVV10 supercell at one k-point, searched from several starting structures in PBEsol, with more supplied afterwards, corrected for its size, and set against HSE06's band edges, with the energies of the states that are stable or nearly so from a larger supercell of 100 atoms at four k-points", "program": "VASP 6.6.1 for the supercells and the alignment of the band edges, and our DFT code for the host's permittivities, gap in HSE06 and competing phases, with our own scripts for the search, the relaxations and the size correction", "known_error": "As it's run here, against 10 measured levels of interstitials (all in Si or Ge), this method was 0.08 eV off on average, or 7% of the gap (18% at worst), where guessing mid-gap is 27% off. Any that it didn't find in the gap (2) count as at its edge. That passed our mark. For impurities of all sorts it missed our pass mark in Ge, since it lacked over a fifth of the levels and it often mistook the change from one guest to another: 29 levels were 24% of the gap off on average, and mostly too high. The tests of the method as it's run here weren't blind: the calculation, and our rules for which values count, were refined after results on those cases had been seen, though nothing was fitted to them. Formation energies were checked only for 8 interstitial 3d metals in Si, and were 0.43 eV (16%) from measured ones on average, and mostly too low.", "formation_energies": "They are VASP's, all shifted by under 0.01 eV, which is our DFT code's difference from it on single points at a charge of 0, each with its own elements. That is because VASP's PAW files here are lighter."}, "values": {"host_band_gap_in_HSE06_eV": 0.76, "stable_charges": null, "transition_levels": [{"charges": "+3/+2", "above_valence_band_eV": 0.11, "below_conduction_band_eV": 0.65}, {"charges": "+2/+1", "above_valence_band_eV": null, "below_conduction_band_eV": null}, {"charges": "+1/0", "above_valence_band_eV": null, "below_conduction_band_eV": null}, {"charges": "0/-1", "above_valence_band_eV": 0.6, "below_conduction_band_eV": 0.16}], "formation_energy_with_fermi_level_at_valence_band_top_eV": {"+3": 1.38, "+2": 1.49, "+1": null, "0": 1.95}, "formation_energy_with_fermi_level_in_mid_gap_eV": null, "growth_for_these_energies": {"favours_the_defect": "most", "chemical_potentials_from_elements_at_0_K_eV": {"Co": -1.19}, "in_equilibrium_with": ["elemental Te", "solid CoAs₃ from the Materials Project"]}, "unpaired_electrons": {"+3": 0, "+2": null, "+1": 0, "0": 1, "-1": 0}}, "bader_charges": {"method": "Bader's partition of r²SCAN+rVV10's density in our DFT code, on VASP's structures and spins, in units of e. They are usually much smaller than formal charges.", "by_the_cell's_charge": {"+3": {"guest": 0.25, "nearest_neighbours": [{"element": "As", "count": 1, "mean_charge": 0.06, "in_the_perfect_crystal": 0.08}, {"element": "Te", "count": 5, "mean_charge": -0.04, "in_the_perfect_crystal": -0.09}]}, "+2": {"guest": 0.35, "nearest_neighbours": [{"element": "As", "count": 1, "mean_charge": 0.03, "in_the_perfect_crystal": 0.08}, {"element": "Te", "count": 4, "mean_charge": -0.11, "in_the_perfect_crystal": -0.1}]}, "0": {"guest": 0.18, "nearest_neighbours": [{"element": "As", "count": 3, "mean_charge": 0.06, "in_the_perfect_crystal": 0.13}, {"element": "Te", "count": 3, "mean_charge": -0.13, "in_the_perfect_crystal": -0.09}]}, "−1": {"guest": 0.04, "nearest_neighbours": [{"element": "As", "count": 3, "mean_charge": 0.05, "in_the_perfect_crystal": 0.13}, {"element": "Te", "count": 3, "mean_charge": -0.15, "in_the_perfect_crystal": -0.09}]}}}, "second_code": {"method": "Our DFT code repeated the stable states in r²SCAN+rVV10 as single points on VASP's structures and spins, with its own PAW files and its own energies of the elements. It then searched each for a lower electronic state, with the spin free and the atoms held. The structures, the band edges, any change in a larger supercell and any hydrogen-like estimate are taken from the first calculation, so those aren't checked.", "levels_above_valence_band": {"(+3/+2)": {"VASP_eV": 0.11, "dft_eV": 0.09, "difference_as_percent_of_the_gap": -2.2}, "(0/−1)": {"VASP_eV": 0.6, "dft_eV": 0.63, "difference_as_percent_of_the_gap": 4.1}}, "search_by_charge": {"+3": "It found no state more than 0.05 eV lower.", "+2": "It found no state more than 0.05 eV lower.", "0": "It found no state more than 0.05 eV lower.", "−1": "It found no state more than 0.05 eV lower."}}, "g0w0": {"method": "Our DFT code ran G₀W₀ from r²SCAN, without spin–orbit coupling, on the host's own cell, with a k-mesh of 4×4×2, and on the defect's closed shells, with the supercell's 50 sites and one k-point. A closed shell's quasiparticle gives the level with the atoms held, and our own code corrects that for the cell's size, taking its charge as a point. VASP's energy of the relaxation that follows is added where an electron leaves, and subtracted where one arrives. A level that takes several electrons at once is the mean of its steps. These levels weren't converged in the cell's size or checked against measurements, and a d or f level can depend strongly on the functional from which G₀W₀ starts.", "host's_gap_eV": 0.74, "levels": {"(0/−1)": {"r²SCAN+rVV10's_level_as_percent_of_HSE06's_gap": 79, "G₀W₀'s_level_above_its_valence_band_eV": 0.51, "as_percent_of_its_gap": 69, "steps": [{"from_charge": -1, "to_charge": 0, "G₀W₀'s_level_with_the_atoms_held_eV": 0.37, "r²SCAN+rVV10's_relaxation_energy_eV": 0.17, "change_in_a_larger_supercell_eV": -0.04}]}}}}, "HSE06": {"method": {"name": "HSE06 supercell at one k-point, with the atoms relaxed from where r²SCAN+rVV10 left them after a search in PBEsol, and also from where the other hybrid did, and from the structures that were supplied afterwards, and corrected for its size, with r²SCAN+rVV10's changes of energy in a larger supercell of 100 atoms at four k-points", "program": "Our DFT code, after the semilocal runs in VASP 6.6.1, with our own scripts for the search, the relaxations and the size correction", "known_error": "As it's run here, against 9 measured levels of interstitials (all in Si or Ge), this method was 0.13 eV off on average, or 12% of the gap (28% at worst), where guessing mid-gap is 26% off. Any that it didn't find in the gap (2) count as at its edge. That missed our pass mark, since it lacked over a fifth of the levels. It gave no value for 1 more. For impurities of all sorts it missed our pass mark in Ge, since it lacked over a fifth of the levels and it often mistook the change from one guest to another: 30 levels were 24% of the gap off on average, and mostly too high. The tests of the method as it's run here weren't blind: the calculation, and our rules for which values count, were refined after results on those cases had been seen, though nothing was fitted to them."}, "values": {"host_band_gap_eV": 0.73, "stable_charges": [2, 0, -1], "further_charges_may_be_stable": true, "transition_levels": [{"charges": "+2/0", "above_valence_band_eV": 0.59, "doubt": "One of its states may have a widely spread carrier, so it is less sure"}, {"charges": "0/-1", "above_valence_band_eV": 0.62, "below_conduction_band_eV": 0.11}]}}, "DD-RSH-CAM": {"method": {"name": "DD-RSH-CAM supercell at one k-point, with the atoms relaxed from where r²SCAN+rVV10 left them after a search in PBEsol, and also from where the other hybrid did, and from the structures that were supplied afterwards, and corrected for its size, with r²SCAN+rVV10's changes of energy in a larger supercell of 100 atoms at four k-points", "program": "Our DFT code, after the semilocal runs in VASP 6.6.1, with our own scripts for the search, the relaxations and the size correction", "known_error": "As it's run here, against 9 measured levels of interstitials (all in Si or Ge), this method was 0.23 eV off on average, or 20% of the gap (54% at worst), and mostly too high, where guessing mid-gap is 26% off. Any that it didn't find in the gap (2) count as at its edge. That missed our pass mark, since it lacked over a fifth of the levels. It gave no value for 1 more. For impurities of all sorts it missed our pass mark in Ge, since it lacked over a fifth of the levels and it often mistook the change from one guest to another: 30 levels were 23% of the gap off on average, and mostly too high. The tests of the method as it's run here weren't blind: the calculation, and our rules for which values count, were refined after results on those cases had been seen, though nothing was fitted to them."}, "values": {"host_band_gap_eV": 0.61, "stable_charges": null, "transition_levels": [{"charges": "+2/+1", "above_valence_band_eV": null, "below_conduction_band_eV": null}, {"charges": "+1/0", "above_valence_band_eV": null, "below_conduction_band_eV": null}]}}}, "formation_energy_from_the_elements_in_mid_gap": {"about": "The guest comes from its element at 0 K, and any atom that it replaces returns to its own, so no compound limits their chemical potentials. The Fermi level is in the middle of HSE06's gap, and each method has its own lowest charge there. The elements have r²SCAN's structures and magnetic orders in each method, but for weak moments and moves worth under 0.05 eV, and any change that r²SCAN found in a larger supercell is added in each, unless the notes on HSE06 say otherwise. Unless it's noted otherwise, the r²SCAN and rev-vdW-DF2 values are VASP's, shifted by our DFT code's difference from it on single points in r²SCAN. The HSE06 value comes from the same code and supercells as its levels, with no dispersion forces. The rev-vdW-DF2 value comes from single points in VASP on r²SCAN's structures and spins, at each charge within 0.5 eV of the lowest in r²SCAN. HSE06's and rev-vdW-DF2's formation energies haven't been checked against measurements. HSE06's value rests on elemental Co, and a hybrid is poorly suited to a magnetic metal.", "r²SCAN+rVV10": {"no_value": "It isn't settled in this method."}, "HSE06": {"program": "our DFT code", "charge": 2, "energy_eV": 0.1, "by_charge_with_fermi_level_at_valence_band_top_eV": {"+2": -0.63, "0": 0.55, "−1": 1.17}}, "rev-vdW-DF2": {"no_value": "It isn't settled in this method."}}, "explaining_quantities": {"about": "These are for the first supercell, and the charges that came out stable, except those whose energy is only an estimate. Each functional relaxes from the last one's structure, and stops once it's predicted to gain under 8 meV more (16 in r²SCAN, after its first step), so distances may be a few hundredths of an Å off its own minimum, or still the last one's. One k-point can split bonds that should be equal, by as much as 6% for a soft centre in a narrow gap, and so a splitting of that size doesn't show a real distortion. A guest's move off its site may be false too. Orbitals are Kohn–Sham ones at the supercell's one k-point, which misses the band edges, and count from that functional's own valence-band top with no correction for the cell's charge, so they aren't transition levels. The nearest atoms needn't all be bonded.", "host_band_edges_on_r²SCAN+rVV10's_structure_with_the_mean_potentials_aligned": {"r²SCAN+rVV10": {"valence_band_top_eV": 0.0, "conduction_band_bottom_eV": 0.52}, "HSE06": {"valence_band_top_eV": -0.15, "conduction_band_bottom_eV": 0.61}}, "host_static_permittivity_in_r²SCAN_principal_values": [21.2, 119.8, 139.8], "r²SCAN+rVV10": {"moments_and_shares": "within VASP's atomic spheres", "by_charge": {"+3": {"is_settled": false, "nearest_atoms_Å": {"Te": [2.54, 2.65, 2.67, 2.68]}, "largest_move_of_a_host_atom_Å": 0.65, "the_cell's_moment_μB": 0, "highest_filled_orbital": {"eV": -0.25, "percent_on_the_guest": 5}, "lowest_empty_orbital": {"eV": 0.44, "percent_on_the_guest": 39}}, "+2": {"is_settled": false, "nearest_atoms_Å": {"Te": [2.62, 2.64, 2.73, 2.81, 2.86]}, "largest_move_of_a_host_atom_Å": 0.35, "the_cell's_moment_μB": 1, "moment_on_the_guest_μB": 1.31, "highest_filled_orbital": {"eV": -0.07, "percent_on_the_guest": 14}, "lowest_empty_orbital": {"eV": 0.15, "percent_on_the_guest": 23}}, "0": {"is_settled": false, "nearest_atoms_Å": {"Te": [2.58, 2.59]}, "largest_move_of_a_host_atom_Å": 0.37, "the_cell's_moment_μB": 1, "moment_on_the_guest_μB": 0.95, "highest_filled_orbital": {"eV": 0.06, "percent_on_the_guest": 23}, "lowest_empty_orbital": {"eV": 0.6, "percent_on_the_guest": 1}}, "-1": {"is_settled": false, "nearest_atoms_Å": {"As": [2.33], "Te": [2.51, 2.56, 2.57]}, "largest_move_of_a_host_atom_Å": 0.56, "the_cell's_moment_μB": 0, "highest_filled_orbital": {"eV": 0.21, "percent_on_the_guest": 37}, "lowest_empty_orbital": {"eV": 0.63, "percent_on_the_guest": 9}}}}, "HSE06": {"moments_and_shares": "Hirshfeld's and Voronoi's, in our DFT code", "by_charge": {"+2": {"nearest_atoms_Å": {"Te": [2.67, 2.69, 2.83, 2.89, 2.91]}, "largest_move_of_a_host_atom_Å": 0.39, "the_cell's_moment_μB": 3, "moment_on_the_guest_μB": 2.45, "highest_filled_orbital": {"eV": -0.2, "percent_on_the_guest": 2}, "lowest_empty_orbital": {"eV": 0.91, "percent_on_the_guest": 4}}, "0": {"nearest_atoms_Å": {"As": [2.44], "Te": [2.53, 2.61, 2.61, 2.99]}, "largest_move_of_a_host_atom_Å": 0.41, "the_cell's_moment_μB": 1, "moment_on_the_guest_μB": 1.43, "highest_filled_orbital": {"eV": 0.12, "percent_on_the_guest": 20}, "lowest_empty_orbital": {"eV": 0.9, "percent_on_the_guest": 1}}, "-1": {"nearest_atoms_Å": {"As": [2.43], "Te": [2.58]}, "largest_move_of_a_host_atom_Å": 1.11, "the_cell's_moment_μB": 2, "moment_on_the_guest_μB": 1.85, "highest_filled_orbital": {"eV": 0.03, "percent_on_the_guest": 5}, "lowest_empty_orbital": {"eV": 1.06, "percent_on_the_guest": 6}}}}, "DD-RSH-CAM": {"moments_and_shares": "Hirshfeld's and Voronoi's, in our DFT code", "by_charge": {"+2": {"is_settled": false, "nearest_atoms_Å": {"Te": [2.74, 2.75, 2.88, 2.92, 2.93]}, "the_cell's_moment_μB": 3, "moment_on_the_guest_μB": 2.75, "highest_filled_orbital": {"eV": -0.2, "percent_on_the_guest": 1}, "lowest_empty_orbital": {"eV": 0.79, "percent_on_the_guest": 1}}}}}, "structure": {"host": {"relaxed_in": "r²SCAN+rVV10", "relaxed_by": "our DFT code", "cell": {"a": 14.613, "b": 4.022, "c": 9.989, "beta": 94.73}, "sites": [["As", "4i", 0.1175, 0, 0.4386], ["As", "4i", 0.2951, 0, 0.8586], ["Te", "4i", 0.1283, 0, 0.9679], ["Te", "4i", 0.2785, 0, 0.3361], ["Te", "4i", 0.4653, 0, 0.7121]], "starting_structure": "a measured one from the Crystallography Open Database"}, "defect_in_r²SCAN+rVV10": {"supercell_vectors_Å": [[-0.856, 0.0, 9.952], [7.307, -10.054, 0.024], [7.307, 10.054, 0.024]], "the_16_nearest_atoms_from_the_guest_by_charge_Å": {"+3, not settled": [["As", 0.27, -0.06, -2.33], ["Te", 1.56, 2.0, -0.07], ["Te", 1.52, -2.04, -0.01], ["Te", 0.11, -0.17, 2.64], ["Te", -1.95, -1.82, 0.2], ["Te", -1.99, 1.75, 0.45], ["As", -3.23, 0.03, -1.18], ["As", 2.85, -0.23, 2.05], ["Te", 2.89, -0.07, -3.11], ["Te", -0.75, 1.97, -3.76], ["Te", -0.84, -2.04, -3.81], ["As", 3.86, -1.79, -1.27], ["As", 4.03, 1.82, -1.08], ["As", 0.36, 3.97, -2.33], ["As", 0.93, 1.92, 4.22], ["As", 0.11, -4.12, -2.46]], "+2, not settled": [["As", -0.3, -0.02, 2.32], ["Te", -1.58, -2.08, 0.05], ["Te", -1.64, 2.07, 0.04], ["Te", -0.05, 0.0, -2.73], ["Te", 2.1, 1.8, -0.44], ["Te", 2.12, -1.86, -0.45], ["As", -2.66, 0.01, -2.02], ["As", 3.34, -0.02, 1.1], ["Te", -2.86, -0.02, 3.1], ["Te", 0.87, 1.95, 3.79], ["Te", 0.86, -1.97, 3.79], ["As", -4.01, -1.87, 1.09], ["As", -4.09, 1.92, 1.03], ["As", -0.14, 4.02, 2.43], ["As", -0.15, -4.04, 2.43], ["Te", -0.04, 4.02, -2.91]], "0, not settled": [["As", 0.52, 0.0, -2.29], ["As", -1.1, -1.95, 0.84], ["As", -1.12, 1.95, 0.84], ["Te", -2.46, 0.0, -0.65], ["Te", 1.48, 2.12, 0.03], ["Te", 1.49, -2.11, 0.04], ["Te", 0.48, 0.01, 2.9], ["As", 3.03, 0.0, 2.29], ["Te", -0.36, -2.06, -3.79], ["Te", 3.08, 0.01, -3.05], ["Te", -0.36, 2.06, -3.8], ["As", 0.63, 4.03, -1.93], ["As", 0.64, -4.03, -1.93], ["Te", -2.05, -3.98, -0.75], ["Te", -2.06, 3.99, -0.75], ["Te", -3.18, 0.0, 3.8]], "-1, not settled": [["As", 0.64, 0.0, -2.13], ["As", -1.05, -1.8, 1.06], ["As", -1.05, 1.8, 1.06], ["Te", -2.46, 0.0, -0.52], ["Te", 1.59, -1.97, 0.4], ["Te", 1.59, 1.98, 0.39], ["Te", 0.74, 0.0, 3.55], ["As", 3.17, 0.01, 2.6], ["Te", -0.15, -2.11, -3.58], ["Te", -0.15, 2.12, -3.58], ["Te", 3.3, 0.0, -2.75], ["As", 0.89, 3.98, -1.6], ["Te", -1.87, -3.95, -0.43], ["As", 0.9, -3.99, -1.61], ["Te", -1.88, 3.96, -0.42], ["Te", -3.09, 0.0, 4.17]]}}}, "notes": {"on all the methods": ["Charges from +3 to −1 were calculated, in a supercell of 50 atoms whose images lie 10.0 Å apart. There, at one mean-value k-point, away from Γ, VASP relaxed 127 defect structures with PBEsol, and then, with r²SCAN+rVV10, the best at each charge that the defect held. A relaxation stops, often at its first step in the second functional, once it is predicted to gain under 4 meV more in the first or 8 meV in the second (16 after its first step), and that gain is counted. One that runs out of steps may have up to 50 meV left. The size correction (after Kumagai and Oba) uses a static permittivity of 21 to 140 by axis. Of the structures in PBEsol, 60 began from random places, at charges of +3, +2, +1, 0 and −1, and eight of these came to no usable end. Where PBEsol left other forms near the best there, the lowest few were relaxed in r²SCAN+rVV10 too. Last, seven in PBEsol began from the best structure of a nearby charge. That stage, with its finds carried to nearby charges, lowered the first supercell's own state by 0.09 eV at +3 and 0.24 eV at −1. Since the first supercell's size can decide between close structures, twelve more of them, at charges of +3, +2, +1, 0 and −1, were relaxed in r²SCAN+rVV10 in a larger one too. Of those, one gave no usable energy. No clearly lower state came of that. After all that, one more structure was supplied, since other runs of ours suggested a lower state or a further stable charge. At −1 there was one from an earlier pass of this study, which only a hybrid had reached. That one was relaxed in r²SCAN+rVV10 in the first supercell and, if it was sound there, in the larger one, which decides. At −1 it gave no clearly lower state that is counted in r²SCAN+rVV10.", "But for what was supplied, only its likeliest places and some random ones were calculated, so a lower one may have been missed.", "A guest that takes a host atom's site, and leaves that atom between the others, can count as this defect too, but the search often misses such forms. The values aren't compared with those of the two as separate defects, which may cost less.", "Only the nearest neighbours are listed, so longer bonds may be left out.", "Every value leaves out spin–orbit coupling, which in r²SCAN+rVV10 narrows the host's gap by 0.14 eV (26%).", "The host was relaxed with its symmetry kept. On a coarser k-mesh that both codes took, VASP's gap with the supercell's PAW files differs from our DFT code's in HSE06 by −0.042 eV (−5.5%), and in DD-RSH-CAM by −0.019 eV (−3.1%). The conduction-band bottom is set by our DFT code's gap, so depths below it from VASP's cells would change by as much against VASP's own.", "DD-RSH-CAM's share of exact exchange comes from the electronic permittivity in r²SCAN, and wasn't made self-consistent. Fitted to the screening in the random-phase approximation on r²SCAN's bands, its inverse range is 1.20 Å⁻¹.", "The search can still miss a lower structure. In 91 settled defects of a random sample, twelve further random starting structures at each charge that they held lowered the least energy at some Fermi level by over 0.1 eV in 11, in r²SCAN's first supercell. The median of those falls was 0.4 eV (17% of the gap), and the largest 1.9 eV. Counting unstable charges too, 27 of 424 states fell by over 0.1 eV. This record's values include no such further random structures.", "At a charge of +3 and −1, the search's last stage replaced its earlier state, for a gain of under 0.5 eV. That earlier state could still be the lower in a larger supercell or a hybrid.", "To scale any error here, 0.1 eV is 13% of this crystal's gap in HSE06. The tests and other runs of ours that the methods' notes cite mostly used earlier builds of the programs."], "on r²SCAN+rVV10": ["At a charge of +2, HSE06's search found another spin lower, by up to 0.32 eV. That may not have been run or counted in r²SCAN, so its energy there may be too high, and a level wrong or missing.", "Aligned by the mean electrostatic potential, HSE06's valence-band top lies 0.15 eV below r²SCAN+rVV10's, and its conduction-band bottom 0.09 eV above r²SCAN+rVV10's, whose gap is 0.52 eV with the supercell's settings. Unless it is said below, a deep level stays put while those edges move, so its depth changes by that edge's shift.", "With r²SCAN+rVV10, VASP also relaxed the states that are stable or nearly so in a larger supercell, of 100 atoms whose images lie 14.6 Å apart, and corrected them likewise. That changed their energies by +0.39 eV at +3, +0.12 eV at +2, +0.36 eV at +1, +0.14 eV at 0 and +0.10 eV at −1. In that cell they and the perfect crystal were last relaxed with four k-points in place of one, which by itself changed their energies by up to 0.05 eV, except that a state with a trapped or a widely spread carrier kept one, and takes that change from a state without it. The results include those changes, while the structures and the relaxation that follows a capture are the first cell's. Any other charge takes the change of the nearest one that was repeated. Counting from the valence-band top, the first cell alone gave (+3/+1) at 0.22 eV; (+1/0) at 0.38 eV; (0/−1) at 0.64 eV. Not all of that is settled. A still larger cell might move (+3/+2) and the formation energy by up to as much again, either way.", "At a charge of +2 the hole has a wide orbital made of the band's own states, so that hole's energy is counted from the valence-band top, and moves with it from r²SCAN to HSE06.", "From its element at 0 K, whatever else that would form, it costs 1.19 eV less.", "The following capture's numbers are only for information, and aren't settled, since the energy of one of its two charges isn't. At a charge of +2 the defect can capture an electron from the conduction-band bottom, which frees 0.46 eV. The atoms then rearrange, by 26.3 amu^½ Å in mass-weighted distance, and give 0.83 eV to phonons, which is more than that, so it gives off no light. An atom moves by 1.5 Å or more, even to the nearest copy of the final structure. Any error in HSE06's gap passes into these energies. So this capture's relaxation may include a step from one well to another, which one pair of parabolas doesn't describe, and no phonon energy, Huang–Rhys factor, barrier or width is given. This capture is at the level (+2/+1), 0.30 eV above the valence-band top and 0.46 eV below the conduction-band bottom. That isn't among the levels above, since the state at a charge of +1 misses being stable by 0.07 eV where it comes nearest.", "At a charge of +3 and −1 at least one starting structure didn't settle, or moved atoms too far out for this cell, and is left out. Where Co has a partly filled d or f shell, its levels are less sure, since r²SCAN misplaces such a shell. The spin isn't settled, since in the first supercell, with three unpaired electrons the charge of +2 lies only about 0.09 eV higher than with one. That near the valence-band top, and at so high a charge, (+3/+2) may not lie in the gap at all, given the error of the correction for the cell's size.", "The charge +1 may be stable, since it gives way only to a state with a further hole in a wide orbital, which so small a cell favours. So its energy and levels aren't settled. That charge may be the lowest in mid-gap, so the energy there isn't settled.", "These numbers aren't settled, and are only for information. The charges that came out stable are +3, +2, 0 and −1. With the Fermi level at the valence-band top, the formation energy came out at 1.79 eV at a charge of +1. Counted from the valence-band top, the runs put the level (+2/0) at 0.23 eV. In mid-gap the formation energy came out at 1.95 eV.", "The chemical potentials rest on energies at 0 K in r²SCAN+rVV10, by our DFT code, of the elements, the host and any competing phases, each relaxed within its symmetry and searched for lower magnetic states in small cells. Those phases were picked from lists of known and predicted crystals by earlier calculations and learned potentials' estimates, so one may have been missed. Unmeasured cells that seem to be only the host with a little of the guest weren't counted."], "on HSE06": ["Our DFT code then relaxed the perfect cell and eleven of the defect's structures in HSE06, on the same lattice but without dispersion forces. The perfect cell's atoms moved by up to 0.03 Å, which gained 0.08 eV, and the defect's structures were given the same moves beforehand. The valence-band top and the gap of 0.73 eV are HSE06's by our DFT code for the crystal's own cell, whose atoms were relaxed likewise, but on a k-mesh and with its symmetry kept. That narrowed the gap by 0.03 eV.", "At each structure's end our DFT code searched for a lower electronic state, with the net spin free. The atoms were held in that search, so it can miss a state that is lower only once they have moved. At a charge of +3 it found a state 0.06 eV lower, with a net moment of 0.0 μB, which isn't counted, since a carrier is in a band or a wide orbital there, which gains too much by exchange with itself in so small a cell. At a charge of +2 the state that counts is that search's, with three unpaired electrons, and lies 0.32 eV below the state with one unpaired electron from which the search began, which is part of its gain on relaxing.", "At a charge of +1 the defect was also relaxed from the structure and spin that it has in DD-RSH-CAM, which gave the state that counts, whose gain on relaxing is from there. At a charge of −1 the defect was also relaxed from the structure and spin that it has in DD-RSH-CAM, which gave no clearly lower state that it holds tightly. Last, this hybrid relaxed the defect straight from each supplied structure. At −1 that gave no clearly lower state that is counted.", "With r²SCAN+rVV10, VASP also relaxed the states that are stable or nearly so in a larger supercell, of 100 atoms whose images lie 14.6 Å apart, and corrected them likewise. That changed their energies by +0.39 eV at +3, +0.12 eV at +2, +0.36 eV at +1, +0.14 eV at 0 and +0.10 eV at −1. In that cell they and the perfect crystal were last relaxed with four k-points in place of one, which by itself changed their energies by up to 0.05 eV, except that a state with a trapped or a widely spread carrier kept one, and takes that change from a state without it. HSE06 wasn't run in that cell, and its energies at those charges are given the same changes. A still larger cell might move a level by up to as much again, either way. Any other charge takes the change of the nearest one that was repeated. But the hybrid's state takes +0.48 eV at −1 instead, which is r²SCAN+rVV10's change for another of its structures or spins.", "As the Fermi level rises through the gap, the defect's charge goes from +2 to 0, then −1. (+2/0) lies 0.59 eV above the valence-band top and 0.14 eV below the conduction-band bottom. It takes more than one electron at once, but there the charge +1 lies 0.05 eV higher, so near that a negative U isn't shown. (0/−1) lies 0.62 eV above the valence-band top and 0.11 eV below the conduction-band bottom.", "Counting from the valence-band top, the study from r²SCAN+rVV10's energies, in HSE06's gap of 0.76 eV on r²SCAN's structure, has (+3/+2) at 0.11 eV; (+2/0) at 0.23 eV; (0/−1) at 0.60 eV. Not all of that study's levels are settled.", "At a charge of +3 it can rearrange, but the best such structure that was found misses being stable by 0.68 eV where it comes nearest: it has 1 As at 2.38 Å and 5 Te at 2.53 to 2.68 Å, and 2 As atoms have moved 0.6 to 0.7 Å off their sites.", "The defect's own relaxation in HSE06 gained 0.09 eV at +3, 0.38 eV at +2, 0.16 eV at +1, 0.07 eV at 0 and 0.39 eV at −1.", "The following capture's numbers are only for information, and aren't settled, since one of its two states isn't counted as stable. At a charge of 0 the defect can capture a hole from the valence-band top, which frees 0.54 eV. The atoms then move, by 11.9 amu^½ Å in mass-weighted distance, and give 0.40 eV to phonons, so the emission peaks at 0.14 eV. Of that relaxation, 0.05 eV is the correction for the cell's size, mostly for the ions' polarisation beyond it. The motion and its forces are only those within the cell. By the forces that set off that motion, the phonons' mean energy is 11 meV, and so the Huang–Rhys factor is 36. That makes the band 0.16 eV wide at half its height in the cold, and 0.34 eV at 300 K. The two states' parabolas cross 0.01 eV up, which is the classical barrier to capture without light. Any error in HSE06's gap passes into these energies. This capture is at the level (+1/0), 0.54 eV above the valence-band top and 0.19 eV below the conduction-band bottom. That isn't among the levels above, since the state at a charge of +1 misses being stable by 0.05 eV where it comes nearest. In that state, with two unpaired electrons and 80% of the atoms' spin on one Co, it has 2 As at 2.44 to 2.56 Å and 4 Te at 2.57 to 2.92 Å.", "At a charge of +3 and −1 at least one starting structure didn't settle, or moved atoms too far out for this cell, and is left out. Where Co has a partly filled d or f shell, its levels are less sure, since its starting structures and spins come mostly from semilocal functionals, and a hybrid too can misplace such a shell.", "The level (0/−1) lies so near the conduction-band bottom that the charge −1 may not be stable."], "on DD-RSH-CAM": ["Our DFT code then relaxed the perfect cell and twelve of the defect's structures in DD-RSH-CAM, on the same lattice but without dispersion forces. The perfect cell's atoms moved by up to 0.02 Å, which gained 0.01 eV, and the defect's structures were given the same moves beforehand. The valence-band top and the gap of 0.60 eV are DD-RSH-CAM's by our DFT code for the crystal's own cell, whose atoms were relaxed likewise, but on a k-mesh and with its symmetry kept. That hardly changed the gap. DD-RSH-CAM's share of exact exchange falls from 100% at short range to 3% at long range, which is the inverse of the crystal's electronic permittivity, and is half way between at 0.4 Å.", "At each structure's end our DFT code searched for a lower electronic state, with the net spin free. The atoms were held in that search, so it can miss a state that is lower only once they have moved. At a charge of +3 it found a state 1.91 eV lower, with a net moment of 2.0 μB, which isn't counted, since a carrier is in a band or a wide orbital there, which gains too much by exchange with itself in so small a cell. At a charge of +2 the state that counts is that search's, with three unpaired electrons, and lies 1.27 eV below the state with one unpaired electron from which the search began, which is part of its gain on relaxing. At a charge of +1 the state that counts is that search's, with two unpaired electrons, and lies 2.60 eV below the state with no net spin from which the search began, which is part of its gain on relaxing.", "At a charge of +1 the defect was also relaxed from the structure and spin that it has in HSE06, which gave no clearly lower state that it holds tightly. At a charge of 0 the defect was also relaxed from the structure and spin that it has in HSE06, which gave no clearly lower state that it holds tightly. At a charge of −1 the defect was also relaxed from the structure and spin that it has in HSE06, which gave no clearly lower state that it holds tightly. Last, this hybrid relaxed the defect straight from each supplied structure. At −1 that came to no usable end.", "With r²SCAN+rVV10, VASP also relaxed the states that are stable or nearly so in a larger supercell, of 100 atoms whose images lie 14.6 Å apart, and corrected them likewise. That changed their energies by +0.39 eV at +3, +0.12 eV at +2, +0.36 eV at +1, +0.14 eV at 0 and +0.10 eV at −1. In that cell they and the perfect crystal were last relaxed with four k-points in place of one, which by itself changed their energies by up to 0.05 eV, except that a state with a trapped or a widely spread carrier kept one, and takes that change from a state without it. DD-RSH-CAM wasn't run in that cell, and its energies at those charges are given the same changes. A still larger cell might move a level by up to as much again, either way. Any other charge takes the change of the nearest one that was repeated. But the hybrid's state takes +0.48 eV at −1 instead, which is r²SCAN+rVV10's change for another of its structures or spins.", "As the Fermi level rises through the gap, the defect's charge seems to go from +2 to +1, then 0. (+2/+1) isn't settled: at a charge of +1, a further electron may well be held like the one before it, but this method can't show by how much. (+1/0) isn't settled: at a charge of +1, a further electron may well be held like the one before it, but this method can't show by how much. It isn't known whether the defect can turn negative.", "Counting from the valence-band top, the study from r²SCAN+rVV10's energies, in HSE06's gap of 0.8 eV, has (+3/+2) at 0.11 eV; (+2/0) at 0.23 eV; (0/−1) at 0.60 eV. That puts (+3/+2) 0.65 eV, (+2/0) 0.53 eV and (0/−1) 0.16 eV below HSE06's conduction-band bottom. Not all of that study's levels are settled.", "The defect's own relaxation in DD-RSH-CAM gained 0.08 eV at +3, 1.51 eV at +2, 2.87 eV at +1, 0.72 eV at 0 and 0.82 eV at −1.", "At a charge of +3 and −1 at least one starting structure didn't settle, or moved atoms too far out for this cell, and is left out. Where Co has a partly filled d or f shell, its levels are less sure, since its starting structures and spins come mostly from semilocal functionals, and a hybrid too can misplace such a shell.", "These further numbers aren't settled. By DD-RSH-CAM's own states, at +3, +2, +1, 0 and −1, (+1/0) lies 0.15 eV inside the conduction band, and (+2/+1) lies 0.37 eV inside the conduction band."]}, "run_times": ["HSE06 single point, with a search for lower states, in our DFT code, 2 runs (50 to 51 atoms): 750 to 961 s each on 8 vCPUs (AMD EPYC, Intel Xeon).", "HSE06 relaxation, with a search for lower states, in our DFT code, 14 runs (50 to 51 atoms): 552 to 7,065 s each on 8 vCPUs (AMD EPYC, Intel Xeon).", "HSE06 band edges of the host in our DFT code, 2 runs (10 atoms): 55 to 85 s each on 16 vCPUs (AMD EPYC, Intel Xeon).", "HSE06 relaxation of the host's own cell in our DFT code (10 atoms): 131 s on 8 vCPUs (Intel Xeon).", "DD-RSH-CAM single point, with a search for lower states, in our DFT code (50 atoms): 764 s on 8 vCPUs (Intel Xeon).", "DD-RSH-CAM relaxation, with a search for lower states, in our DFT code, 14 runs (50 to 51 atoms): 426 to 26,217 s each on 8 vCPUs (AMD EPYC, Intel Xeon).", "DD-RSH-CAM band edges of the host in our DFT code, 2 runs (10 atoms): 92 to 96 s each on 16 vCPUs (Intel Xeon).", "DD-RSH-CAM relaxation of the host's own cell in our DFT code (10 atoms): 118 s on 8 vCPUs (Intel Xeon).", "HSE06 single point of a reference in our DFT code (2 atoms): 239 s on 8 vCPUs (AMD EPYC).", "r²SCAN+rVV10 single point, with a search for lower states, in our DFT code, 5 runs (50 to 51 atoms): 141 to 339 s each on 8 vCPUs (Intel Xeon).", "r²SCAN+rVV10 single point of a reference in our DFT code (2 atoms): 22 s on 8 vCPUs (AMD EPYC).", "G₀W₀ of the host in our DFT code (10 atoms): 48 s on 16 vCPUs (Intel Xeon).", "G₀W₀ of a doped supercell in our DFT code (51 atoms): 110 s on 16 vCPUs (Intel Xeon)."]}